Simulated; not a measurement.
{"formula": "Ti4Pt2Cu3", "space_group": "P-3m1", "property": "a calculation that gave no result", "of": {"calculation": "magnetocrystalline anisotropy", "settings": {"functional": "r2SCAN", "self-consistent": false}}, "method": {"name": "magnetocrystalline anisotropy, for the crystal as relaxed in r²SCAN", "program": "dft"}, "notes": ["The remaining notes are on the crystal's structure and ground state.", "r²SCAN can give a metal moments that are too large, or that the real one lacks, and can choose the wrong order."], "structure": {"cell": {"a": 4.32, "c": 8.328}, "sites": [["Ti", "2c", 0, 0, 0.3499], ["Ti", "2d", "1/3", "2/3", 0.1239], ["Pt", "2d", "1/3", "2/3", 0.8175], ["Cu", "1a", 0, 0, 0], ["Cu", "2d", "1/3", "2/3", 0.4957]], "relaxed_in": "r²SCAN", "starting_structure": "a calculated one from the Alexandria database"}, "ground_state": {"method": "r²SCAN", "program": "dft", "energy_above_hull_meV_per_atom": 88, "magnetic_order": "antiferromagnetic"}, "notes_on_the_results": {"notes": ["The anisotropy is not settled, since the spins' response to spin–orbit coupling could not be solved."]}, "run_times": {"this_calculation": ["r²SCAN single point with force-theorem magnetic anisotropy, stopped by an error (18 atoms, 180 k-points, spin-polarised): 2.6 min on 16 vCPUs (Intel Xeon)."]}}